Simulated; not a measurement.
{"formula": "Sr2GaAl2", "space_group": "C2/m", "property": "electric field gradients and quadrupole couplings", "method": {"name": "r²SCAN", "program": "dft", "known_error": "In our tests on 74 crystals, 83 quadrupole couplings of various elements lay typically 10% from the measured ones, and within 25% four times in five, though small ones can be far off."}, "notes": ["The gradients are for atoms at rest. Vzz is the tensor's principal value of largest size. A coupling is the size of eQVzz/h, for the isotope's tabulated quadrupole moment Q (Stone, IAEA, INDC(NDS)-0833, 2021). A site's number counts its element's sites in the structure's order."], "caution": "Some of these results are doubtful; see the notes after them.", "structure": {"cell": {"a": 12.311, "b": 4.392, "c": 11.767, "beta": 113.58}, "sites": [["Sr", "4i", 0.1101, 0, 0.3953], ["Sr", "4i", 0.289, 0, 0.858], ["Ga", "4i", 0.4419, 0, 0.1873], ["Al", "4i", 0.033, 0, 0.9086], ["Al", "4i", 0.3959, 0, 0.3855]], "relaxed_in": "r²SCAN", "starting_structure": "a calculated one from the Alexandria database"}, "values": {"sites": {"Sr1": {"Vzz_1e21_V_per_m2": -2.73, "asymmetry": 0.01, "isotope": "87Sr", "quadrupole_coupling_size_MHz": 20.1, "highest_NQR_line_MHz": 3.35}, "Sr2": {"Vzz_1e21_V_per_m2": -1.73, "asymmetry": 0.56, "isotope": "87Sr", "quadrupole_coupling_size_MHz": 12.8, "highest_NQR_line_MHz": 2.07}, "Ga": {"Vzz_1e21_V_per_m2": 5.84, "asymmetry": 0.64, "isotope": "69Ga", "quadrupole_coupling_size_MHz": 24.1, "highest_NQR_line_MHz": 12.9}, "Al1": {"Vzz_1e21_V_per_m2": 1.63, "asymmetry": 0.36, "Vzz_axis": "at 89° to its shortest bond (to Ga)", "isotope": "27Al", "quadrupole_coupling_size_MHz": 5.79, "highest_NQR_line_MHz": 1.69}, "Al2": {"Vzz_1e21_V_per_m2": 2.72, "asymmetry": 0.74, "Vzz_axis": "along b", "isotope": "27Al", "quadrupole_coupling_size_MHz": 9.65, "highest_NQR_line_MHz": 2.66}}}, "ground_state": {"method": "r²SCAN", "program": "dft", "energy_above_hull_meV_per_atom": 49, "magnetic_order": "none"}, "notes_on_the_results": {"notes": ["By Löwdin's projections, Al1's p orbital along the axis of Vzz holds 0.80 electrons, and the two across it 0.74 each on average; Al2's p orbital along the axis of Vzz holds 0.66 electrons, and the two across it 0.80 each on average. These counts move charge from anions to cations, so they compare only between sites with like neighbours, and to about 0.03 electron. In our tests an imbalance of under 0.2 electron followed the gradient poorly.", "At Sr1, Sr2 and Ga, a coarser mesh of k-points may change the gradient by up to a quarter, or by 0.04 × 10²¹ V/m² where it is small."]}, "run_times": {"this_property": ["r²SCAN single point with electric field gradients, 2 runs (10 atoms): 12 s (675 k-points) and 23 s (1,600 k-points) on 16 vCPUs (AMD EPYC).", "r²SCAN single point (10 atoms, 384 k-points): 8 s on 16 vCPUs (AMD EPYC).", "Together these used 11 vCPU-minutes."]}}